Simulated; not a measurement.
{"title": "Electromigration: the electrons' wind on Pd as it jumps into a vacancy of Pd2Si", "method": "Plane-wave PAW DFT, at 570 eV with a Fermi–Dirac smearing of 0.1 eV and no spin–orbit coupling, in a cell of 108 sites at the cold lattice. r²SCAN relaxed this named jump's ends, from shaken starts, and its path, by a nudged elastic band of five images that also tried three routes to the side, and searched its start and top for lower electronic states. Other routes through the crystal weren't searched here. On a spline through that band, and with no further relaxation, 11 images gave self-consistent Hamiltonians on 5×5×5 k-points, which the program projected on s, p and d orbitals on 2×2×2. The highest energy is that of a parabola through the top three. The wind is from our own script, and not from that program. It sets each Hamiltonian into the infinite crystal, solves for the scattered waves at the Fermi level (broadened by 0.06 eV) to all orders, fills them as a current would with one relaxation time for all, and sums their work on the atom and its yielding neighbours. Between images it interpolates the Hamiltonians by a cubic, and takes more points of that wherever the force peaks. PBEsol, RPBE and LAK take the same path, scaled to each one's own volume of the crystal, and start from the same spin state. This is a jump in the bulk, whereas atoms in a thin line mostly move along its boundaries and faces. LAK's energies aren't given.", "our tests": "From cells of 64 sites to ones of 108 or 125, r²SCAN's K changed by 1 to 11% for the own atoms of Al, Cu and Mo, by 9 µΩ·cm (over half of a value near zero) for Rh's, and by 40% for Ni in NiAl. From about 100 sites to twice as many, it changed by 7% for that jump and by 4% for one of Al in CuAl2. Twice as many images changed it by 2% or less for Mn in Cu and Nb in Al3Nb, by 3 and 12 µΩ·cm (17% and nearly all, of values near zero) for Ir in IrAl and Rh in RhSi, and by 6 to 48% for Co in Cu, Rh, Ir, W and Co2Si, whose electronic state seems to switch on the way. A band of 11 images changed it by at most 5% in five crooked jumps, and twice the broadening raised Mo's by 11%. On unrelaxed jumps in PBEsol, a rough second route through the program's own linear response gave the force at the top within about 15% in Cu and Al and 35% in Mo. The single relaxation time is untested, and matters most where electrons and holes nearly cancel.", "lab check": "This method missed its lab check. Against 14 firmly measured effective charges times resistivities, nearly all in noble or simple metals, the main method had the wrong sign in 1 (sodium, whose cold cell distorted), and erred by a factor of 1.7 on average, with a wrong sign counted as tenfold. Against 14 less certain ones it had the wrong sign in 4, and the factor was 3.3. In transition metals its sign was wrong in 3 of 4. Most measurements include the direct force, and laboratories differ severalfold. We found none for Ru, Mo, Rh, Ir, W or a compound.", "host": {"formula": "Pd2Si", "structure": "Fe2P type", "space group": "P-62m (189)", "a, b and c in r²SCAN, Å": [6.471, 6.471, 3.502], "note": "In r²SCAN this crystal distorts easily beside a defect, by an amount that depends on the cell's shape."}, "jump": {"sites": "from the Pd site 3f to the Pd site 3g", "length, Å": 2.82, "in units of a, b and c": [-0.34, 0.0, 0.5], "its path, in r²SCAN": "With its copies this jump leads only along chains. By itself it then carries matter only that way, so K along the jump needn't be that of the drift."}, "result": {"about": "K is the current's work over the whole jump, divided by the jump's length, the charge e and the current density. It's negative where the atom is pushed along the electrons' flow, towards the anode, and K over the metal's resistivity is the wind's part of this jump's effective charge Z*. The field's direct force isn't in it. An element's measured Z* combines all the jumps that carry it through the crystal, and a solute's also has the flow of vacancies around it.", "the wind's coefficient K, in µΩ·cm, for a current along the jump": {"r²SCAN": -198, "PBEsol": -208, "RPBE": -193, "LAK": -186}, "K with the Fermi level 0.05 eV lower and higher, in r²SCAN": [-198, -198], "direction": "As calculated, with the current along the jump, the wind pushes it along the electrons' flow in each method, and their range is 11% of their mean. K's real sign may be the opposite, since this method often had the wrong sign against the few, uncertain measurements in transition metals. This record's doubts may reach the sign too.", "K for other currents, over the jump's length in their direction, in r²SCAN": {"along c": -133, "across c": -239}, "the size of its mean force at 10 MA/cm², in r²SCAN, eV/µm": 0.2, "the highest energy over the start, with no current, eV": {"r²SCAN": 0.78, "PBEsol": 0.86, "RPBE": 0.7}, "rates": {"about": "The common logarithm of (kT/h) exp(−E/kT), per second, for this jump once the vacancy is there, with the highest energy as E. The prefactor is assumed, so it may be a power of ten or two off. In our tests, larger cells changed such barriers by up to 7%, or by up to about 2.5 powers of ten at 105 °C.", "105 °C": {"r²SCAN": 2.5, "PBEsol": 1.4, "RPBE": 3.6}, "400 °C": {"r²SCAN": 7.3, "PBEsol": 6.7, "RPBE": 7.9}}, "the highest energy over the end, for the jump back, eV": {"r²SCAN": 0.77, "PBEsol": 0.87, "RPBE": 0.68}}, "along the path, in r²SCAN": {"the atom's progress along the jump at each image, Å": [0.06, 0.19, 0.43, 0.76, 1.09, 1.41, 1.74, 2.06, 2.33, 2.52, 2.64], "energy at each image, eV": [0.0, 0.05, 0.22, 0.52, 0.74, 0.77, 0.64, 0.41, 0.19, 0.06, 0.01], "K in each stretch between images, µΩ·cm": [176, 74, -80, -263, -381, -404, -368, -266, -158, -94], "its nearest atoms in r²SCAN, Å": {"at the start": ["1 Si at 2.40", "1 Si at 2.41", "1 Si at 2.42", "1 Si at 2.49", "1 Pd at 2.78", "2 Pd at 2.81", "2 Pd at 2.86"], "at the top": ["1 Si at 2.30", "1 Si at 2.36", "1 Si at 2.64"]}, "the whole defect's resistivity, µΩ·cm per at.%": {"by our script, with Ziman's formula, along the jump": {"at the start": 13.3, "at the middle image": 40.8}, "at the start, as a mean over directions": {"by that formula": 12.2, "by the program's own solver, in r²SCAN": 10.7}}}, "series": ["The electrons' wind on the host atoms in conductors for wiring"], "structures, in r²SCAN": {"crystal": {"primitive vectors, Å": [[0.0, 0.0, 3.502], [6.4713, 0.0, 0.0], [-3.2356, 5.6043, 0.0]], "atoms, Å": ["Si 0 3.7362 0", "Si 3.2356 1.8681 0", "Si 0 0 1.751", "Pd 4.7587 0 0", "Pd -2.3794 4.1212 0", "Pd 0.8563 1.4831 0", "Pd 2.5472 0 1.751", "Pd -1.2736 2.2059 1.751", "Pd 1.9621 3.3984 1.751"], "supercell, in primitive vectors": [[0, 2, 1], [0, -1, -2], [-4, 0, 0]]}, "the jump's two sites, Å": [[4.7587, -0.0, 0.0], [2.5472, -0.0, 1.751]], "the atom and its nearest at the start, from its first site": ["Pd -0.048 -0.007 0.03", "Si -1.52 -1.904 -0.047", "Si -1.52 1.896 -0.041", "Si 1.655 -0.004 1.752", "Si 1.709 -0.001 -1.734", "Pd -2.213 -0.001 -1.707", "Pd 0.326 2.181 1.753", "Pd 0.344 -2.195 1.752", "Pd 0.424 2.186 -1.75", "Pd 0.441 -2.197 -1.749", "Pd 2.539 1.49 0.02", "Pd 2.553 -1.487 0.019", "Pd -0.049 -0.007 3.472", "Pd -0.006 -0.007 -3.501", "Pd -3.883 -1.467 0.065", "Pd -3.882 1.46 0.069", "Si 1.72 -3.739 -0.033", "Si 1.719 3.742 -0.032", "Pd -0.643 -4.149 -0.039", "Pd -0.64 4.145 -0.034"], "the atom and its nearest at the top, from its first site": ["Pd -0.969 -0.193 0.88", "Si -1.617 -2.031 -0.349", "Si -1.53 1.917 -0.018", "Si 1.545 -0.048 1.664", "Pd -0.044 -0.049 3.487", "Pd 0.323 2.159 1.722", "Pd 0.596 -2.376 1.742", "Pd -2.167 0.058 -1.672", "Si -1.527 -1.904 3.518", "Pd -3.903 -1.469 0.055", "Si -1.511 1.869 3.539", "Pd -3.88 1.449 0.11", "Pd 0.427 -2.124 -1.695", "Pd -2.627 -3.316 1.726", "Pd 0.32 2.08 -1.674", "Si 1.692 0.025 -1.707", "Pd 2.581 -1.454 -0.022", "Pd 2.505 1.488 0.032", "Si -4.829 -0.008 1.767", "Pd -2.679 3.352 1.772"]}, "run_times": ["r²SCAN relaxation of the perfect crystal (9 atoms): 19 s on 8 vCPUs (AMD EPYC).", "r²SCAN relaxations and nudged elastic band in the DFT code, in which at least one calculation stopped for want of memory (107 atoms): 4,332 s on 16 vCPUs (AMD EPYC).", "r²SCAN relaxations and nudged elastic band in the DFT code (107 atoms): 167 s on one H200.", "r²SCAN single points along a jump, with their models in local orbitals, in the DFT code (107 atoms): 5,714 s on 32 vCPUs (Intel Xeon).", "PBEsol stresses of the perfect crystal, for its volume, in the DFT code (9 atoms): 35 s on 8 vCPUs (AMD EPYC).", "PBEsol single points along a jump, with their models in local orbitals, in the DFT code (107 atoms): 9,608 s on 32 vCPUs (Intel Xeon).", "RPBE stresses of the perfect crystal, for its volume, in the DFT code (9 atoms): 41 s on 8 vCPUs (AMD EPYC).", "RPBE single points along a jump, with their models in local orbitals, in the DFT code (107 atoms): 11,587 s on 32 vCPUs (Intel Xeon).", "LAK stresses of the perfect crystal, for its volume, in the DFT code (9 atoms): 40 s on 8 vCPUs (AMD EPYC).", "LAK single points along a jump, with their models in local orbitals, in the DFT code (107 atoms): 14,050 s on 32 vCPUs (Intel Xeon).", "r²SCAN residual resistivity in the DFT code (107 atoms): 558 s on 16 vCPUs (AMD EPYC)."]}